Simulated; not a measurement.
{"formula": "SrBr2·6H2O", "space_group": "P321", "property": "electric field gradients and quadrupole couplings", "method": {"name": "r²SCAN+rVV10", "program": "dft", "known_error": "In our tests on 74 crystals, 83 quadrupole couplings of various elements lay typically 10% from the measured ones, and within 25% four times in five, though small ones can be far off."}, "notes": ["The gradients are for atoms at rest. Vzz is the tensor's principal value of largest size. A coupling is the size of eQVzz/h, for the isotope's tabulated quadrupole moment Q (Stone, IAEA, INDC(NDS)-0833, 2021). A site's number counts its element's sites in the structure's order.", "Our tests had no ²H. Where water or a CH₃, NH₃ or NH₄ group turns, a measured coupling is an average, and can be far smaller.", "The remaining notes are on the crystal's structure and ground state.", "The gap in r²SCAN+rVV10 is typically 20 to 30% too narrow, by our tests."], "caution": "Some of these results are doubtful; see the notes after them.", "structure": {"cell": {"a": 8.149, "c": 4.067}, "sites": [["Sr", "1a", 0, 0, 0], ["O", "3e", 0.3135, 0, 0], ["O", "3f", 0.786, 0, 0.5], ["H", "6g", 0.0954, 0.4331, 0.9044], ["H", "6g", 0.1088, 0.767, 0.4789], ["Br", "2d", "1/3", "2/3", 0.5593]], "relaxed_in": "r²SCAN+rVV10", "starting_structure": "a measured one from the Crystallography Open Database"}, "values": {"sites": {"Sr": {"Vzz_1e21_V_per_m2": 0.25, "asymmetry": 0.0, "isotope": "87Sr", "quadrupole_coupling_size_MHz": 1.85, "highest_NQR_line_MHz": 0.308}, "O1": {"Vzz_1e21_V_per_m2": -15.2, "asymmetry": 0.73, "isotope": "17O", "quadrupole_coupling_size_MHz": 9.38, "highest_NQR_line_MHz": 2.59}, "O2": {"Vzz_1e21_V_per_m2": -13.6, "asymmetry": 0.81, "isotope": "17O", "quadrupole_coupling_size_MHz": 8.42, "highest_NQR_line_MHz": 2.3}, "H1": {"Vzz_1e21_V_per_m2": 3.85, "asymmetry": 0.14, "isotope": "2H", "quadrupole_coupling_size_MHz": 0.266, "highest_NQR_line_MHz": 0.209}, "H2": {"Vzz_1e21_V_per_m2": 3.71, "asymmetry": 0.11, "isotope": "2H", "quadrupole_coupling_size_MHz": 0.256, "highest_NQR_line_MHz": 0.199}, "Br": {"Vzz_1e21_V_per_m2": -5.89, "asymmetry": 0.0, "Vzz_axis": "along c", "isotope": "79Br", "quadrupole_coupling_size_MHz": 43.9, "highest_NQR_line_MHz": 22.0}}}, "ground_state": {"method": "r²SCAN+rVV10", "program": "dft", "energy_above_hull_meV_per_atom": 0, "magnetic_order": "none"}, "notes_on_the_results": {"notes": ["By Löwdin's projections, Br's p orbital along the axis of Vzz holds 1.91 electrons, and the two across it 1.85 each on average. These counts move charge from anions to cations, so they compare only between sites with like neighbours, and to about 0.03 electron. In our tests an imbalance of under 0.2 electron followed the gradient poorly.", "Where the asymmetry is near 1, Vzz's sign and axis say little."]}, "run_times": {"this_property": ["r²SCAN+rVV10 single point with electric field gradients (21 atoms, 243 k-points): 8 s on 16 vCPUs (AMD EPYC).", "r²SCAN+rVV10 single point (21 atoms, 243 k-points): 9 s on 16 vCPUs (AMD EPYC).", "Together these used 4.5 vCPU-minutes."]}}